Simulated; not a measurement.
{"material": "amorphous Hf₀.₉La₀.₁O₁.₉₅ on GaAs", "family": "amorphous insulators on silicon, germanium and other cubic channels", "design": {"channel": "GaAs", "host": "Hf", "guest": "La", "share": 0.1, "nitrogen": 0}, "what": "one periodic stack of amorphous Hf₀.₉La₀.₁O₁.₉₅ and GaAs(001), with two interfaces", "formula": "Ga48Hf38La4As40O94", "method": "A stack is periodic, with two abrupt interfaces on GaAs(001), and has no native oxide, interlayer, hydrogen or fixed charge. Both of the channel's faces end in Ga. The insulator has just enough extra anions to take the electrons of the faces' cut bonds. The insulator was melted and quenched between the faces by the learned potential PET-MAD, with every mass set to 25 u, under restraints that keep the channel whole, its back bonds free of anions, the anions apart and the film unpolarised. Then r²SCAN relaxed it for up to about eight steps at one k-point, with the channel's inner planes held, and lined up the two sides by the potentials at their atoms. The insulator's edges are medians over 6 cells of the glass alone, which PET-MAD quenched and r²SCAN relaxed. They are from PBE0 with 1/ε∞ of exact exchange, in one snapshot of PET-MAD's zero-point and 300 K vibrations. The channel's edges are HSE06's at r²SCAN's lattice, with the valence edge raised as spin–orbit coupling raises r²SCAN's. The code is our DFT code, but for the channel's lattice and spin–orbit shift and the glass's ε∞, which are VASP's.", "check_against_measurements": {"summary": "This method failed its check, against internal photoemission from one group on 12 channels and photoemission from seven groups on silicon. Between channels, a change in the insulator's conduction edge over the channel's valence edge was 0.68 eV off (root mean square), where 0.5 was allowed and predicting no change gives 0.70. A change of insulator was 0.69 eV off for electrons, against 0.64, and 0.87 for holes, against 0.92. Without silica, both were about twice as far off as predicting no change. Against internal photoemission, the conduction edges of insulators other than silica lay 0.5 eV too low on silicon, on average, and 0.5 eV too high on germanium. Barriers for holes were 0.7 eV too high on average, and Al₂O₃'s and HfO₂'s on silicon 0.9 to 2.3 eV too high. Nine of the alloy channels weren't compared, SiGe among them. The channel's gap, which the barrier for electrons subtracts, is unchecked, as are the density, the permittivity and the bonds.", "properties": {}}, "caveats": ["The potential feels no long-range field, and it sets where the ions near the interface end up, and so the interface's dipole. Melting eight pairs again in r²SCAN moved their mean barriers by up to 0.7 eV, and the standard errors leave that out.", "A stack has a gap if r²SCAN gives it over 0.3 eV at its one k-point. The others are averaged in, and the mean is unsound if they are the majority.", "By our own rule, a cell is partly crystallised if its cations' strongest Bragg peak is over half a perfect crystal's. Glassy ones have 0.15 to 0.4 of it, and some lie between.", "The hybrid's gaps of these glasses can miss those of real films by about 2 eV either way. Silica's is 9.9 eV against a measured 8.9 (Afanas'ev and Stesmans, 2000)."], "this_stack": {"electron_barrier_ev": 1.779, "hole_barrier_ev": 3.066, "r2scan_gap_at_one_k_point_ev": 1.672}, "mean_of_all_stacks": {"electron_barrier_ev": 1.984, "hole_barrier_ev": 2.861, "percent_with_a_gap": 100.0}, "partly_crystallised": false, "strongest_bragg_peak_of_the_cations": 0.188, "mean_atom_of_the_channel_faces": {"bonds_to_insulator_anions": 1.938, "bonds_to_insulator_cations": 0.0, "bonds_along_the_face": 0.0, "share_with_under_four_bonds": 0.062}, "largest_force_left_ev_angstrom": 0.119, "quench_ps": 13.8, "structure_from_learned_potential": {"lattice_angstrom": [[11.336, 0.0, 0.0], [0.0, 11.336, 0.0], [0.0, 0.0, 31.463]], "sites_fractional": [["Ga", 0.9602, 0.9718, 0.4543], ["Ga", 0.2871, 0.2719, 0.4587], ["Ga", 0.0386, 0.5559, 0.4514], ["Ga", 0.2342, 0.7624, 0.4285], ["Ga", 0.4614, 0.9257, 0.4542], ["Ga", 0.7357, 0.2589, 0.463], ["Ga", 0.4636, 0.5356, 0.4516], ["Ga", 0.774, 0.7506, 0.4551], ["As", 0.129, 0.3775, 0.4153], ["As", 0.383, 0.1155, 0.414], ["As", 0.1018, 0.8968, 0.399], ["As", 0.3673, 0.63, 0.394], ["As", 0.6251, 0.398, 0.4133], ["As", 0.8591, 0.1294, 0.4137], ["As", 0.6235, 0.8583, 0.4076], ["As", 0.8853, 0.6318, 0.4033], ["Ga", 0.9963, 0.2497, 0.3659], ["Ga", 0.2534, 0.0105, 0.3616], ["Ga", 0.9992, 0.7536, 0.3568], ["Ga", 0.2415, 0.4884, 0.3595], ["Ga", 0.506, 0.2533, 0.3658], ["Ga", 0.7433, 0.0001, 0.3636], ["Ga", 0.5064, 0.7529, 0.3568], ["Ga", 0.7534, 0.5016, 0.3622], ["As", 0.125, 0.125, 0.3153], ["As", 0.375, 0.375, 0.3153], ["As", 0.125, 0.625, 0.3153], ["As", 0.375, 0.875, 0.3153], ["As", 0.625, 0.125, 0.3153], ["As", 0.875, 0.375, 0.3153], ["As", 0.625, 0.625, 0.3153], ["As", 0.875, 0.875, 0.3153], ["Ga", 0.0, 0.0, 0.2702], ["Ga", 0.25, 0.25, 0.2702], ["Ga", 0.0, 0.5, 0.2702], ["Ga", 0.25, 0.75, 0.2702], ["Ga", 0.5, 0.0, 0.2702], ["Ga", 0.75, 0.25, 0.2702], ["Ga", 0.5, 0.5, 0.2702], ["Ga", 0.75, 0.75, 0.2702], ["As", 0.125, 0.375, 0.2252], ["As", 0.375, 0.125, 0.2252], ["As", 0.125, 0.875, 0.2252], ["As", 0.375, 0.625, 0.2252], ["As", 0.625, 0.375, 0.2252], ["As", 0.875, 0.125, 0.2252], ["As", 0.625, 0.875, 0.2252], ["As", 0.875, 0.625, 0.2252], ["Ga", 0.0, 0.25, 0.1802], ["Ga", 0.25, 0.0, 0.1802], ["Ga", 0.0, 0.75, 0.1802], ["Ga", 0.25, 0.5, 0.1802], ["Ga", 0.5, 0.25, 0.1802], ["Ga", 0.75, 0.0, 0.1802], ["Ga", 0.5, 0.75, 0.1802], ["Ga", 0.75, 0.5, 0.1802], ["As", 0.125, 0.125, 0.1351], ["As", 0.375, 0.375, 0.1351], ["As", 0.125, 0.625, 0.1351], ["As", 0.375, 0.875, 0.1351], ["As", 0.625, 0.125, 0.1351], ["As", 0.875, 0.375, 0.1351], ["As", 0.625, 0.625, 0.1351], ["As", 0.875, 0.875, 0.1351], ["Ga", 0.0043, 0.001, 0.0902], ["Ga", 0.2516, 0.2513, 0.0878], ["Ga", 0.0056, 0.4969, 0.0903], ["Ga", 0.2518, 0.7525, 0.0926], ["Ga", 0.5051, 0.9989, 0.0864], ["Ga", 0.7473, 0.2527, 0.09], ["Ga", 0.5054, 0.4972, 0.0888], ["Ga", 0.7529, 0.7477, 0.0883], ["As", 0.1267, 0.3776, 0.0425], ["As", 0.3756, 0.1268, 0.0391], ["As", 0.1456, 0.8867, 0.0464], ["As", 0.3735, 0.6301, 0.0486], ["As", 0.6444, 0.3889, 0.0405], ["As", 0.8761, 0.1263, 0.047], ["As", 0.6409, 0.8746, 0.0389], ["As", 0.893, 0.628, 0.045], ["Ga", 0.9802, 0.2622, 0.0006], ["Ga", 0.2669, 0.9873, 0.9898], ["Ga", 0.0285, 0.7554, 0.004], ["Ga", 0.2331, 0.5326, 0.0019], ["Ga", 0.5364, 0.2346, 0.0053], ["Ga", 0.8112, 0.9722, 0.9972], ["Ga", 0.4798, 0.7643, 0.0034], ["Ga", 0.8108, 0.4934, 0.9921], ["Hf", 0.3088, 0.7894, 0.6992], ["Hf", 0.2784, 0.012, 0.7745], ["Hf", 0.9387, 0.7783, 0.8565], ["O", 0.9879, 0.5651, 0.6355], ["Hf", 0.1055, 0.4888, 0.5908], ["O", 0.2035, 0.9795, 0.8338], ["O", 0.7124, 0.1778, 0.5878], ["O", 0.2537, 0.3844, 0.7962], ["O", 0.4428, 0.6331, 0.4999], ["O", 0.6244, 0.8835, 0.9251], ["O", 0.425, 0.4461, 0.6287], ["O", 0.1165, 0.0904, 0.7675], ["O", 0.4008, 0.401, 0.7156], ["Hf", 0.0436, 0.2991, 0.9037], ["Hf", 0.86, 0.2651, 0.5715], ["Hf", 0.5521, 0.9045, 0.7654], ["Hf", 0.8688, 0.5276, 0.7637], ["O", 0.7785, 0.3854, 0.6169], ["O", 0.2084, 0.0485, 0.5829], ["O", 0.8992, 0.1441, 0.8006], ["Hf", 0.0922, 0.7348, 0.7652], ["O", 0.8694, 0.6601, 0.8089], ["Hf", 0.8059, 0.5366, 0.6473], ["O", 0.2341, 0.6643, 0.7954], ["Hf", 0.6517, 0.6906, 0.9177], ["O", 0.0493, 0.8055, 0.9092], ["O", 0.3389, 0.2121, 0.6458], ["O", 0.6318, 0.8814, 0.7075], ["Hf", 0.2873, 0.3758, 0.6652], ["O", 0.2672, 0.9353, 0.6618], ["O", 0.2012, 0.5815, 0.5525], ["O", 0.1756, 0.8355, 0.5568], ["O", 0.8587, 0.868, 0.4784], ["O", 0.548, 0.8998, 0.5034], ["Hf", 0.6908, 0.6582, 0.8213], ["Hf", 0.0255, 0.0335, 0.8206], ["La", 0.5999, 0.2988, 0.6355], ["O", 0.3074, 0.2309, 0.5164], ["O", 0.669, 0.8578, 0.5729], ["O", 0.0052, 0.8573, 0.8024], ["O", 0.3315, 0.4711, 0.962], ["O", 0.6035, 0.1978, 0.4949], ["Hf", 0.4517, 0.8633, 0.9138], ["O", 0.3008, 0.5557, 0.8629], ["O", 0.1301, 0.3666, 0.6991], ["O", 0.4987, 0.6988, 0.9501], ["O", 0.467, 0.3538, 0.8813], ["O", 0.8143, 0.6142, 0.5829], ["Hf", 0.3051, 0.8878, 0.5993], ["O", 0.048, 0.0195, 0.499], ["O", 0.1385, 0.653, 0.9728], ["O", 0.693, 0.8106, 0.7837], ["O", 0.1997, 0.8675, 0.7463], ["Hf", 0.5363, 0.5302, 0.7381], ["Hf", 0.268, 0.7156, 0.5203], ["O", 0.9486, 0.8847, 0.9792], ["O", 0.8179, 0.3177, 0.5113], ["O", 0.0566, 0.5413, 0.7671], ["O", 0.621, 0.5153, 0.6732], ["O", 0.3021, 0.7711, 0.8881], ["O", 0.197, 0.3351, 0.5989], ["O", 0.597, 0.1753, 0.9587], ["O", 0.4099, 0.9344, 0.7237], ["O", 0.3868, 0.8826, 0.9756], ["Hf", 0.5623, 0.7349, 0.5345], ["O", 0.4034, 0.8706, 0.801], ["O", 0.4751, 0.2425, 0.574], ["O", 0.4277, 0.0284, 0.8939], ["O", 0.4456, 0.6584, 0.7074], ["O", 0.6272, 0.4427, 0.532], ["Hf", 0.4802, 0.6058, 0.6401], ["Hf", 0.8039, 0.7831, 0.5993], ["O", 0.5286, 0.7563, 0.8645], ["O", 0.5719, 0.6491, 0.5913], ["O", 0.9018, 0.3551, 0.7683], ["Hf", 0.38, 0.7081, 0.8307], ["O", 0.9217, 0.9578, 0.8704], ["O", 0.2022, 0.5235, 0.6468], ["O", 0.8798, 0.2587, 0.8892], ["O", 0.1979, 0.0087, 0.9363], ["O", 0.1345, 0.4708, 0.9043], ["O", 0.0236, 0.3722, 0.8406], ["Hf", 0.1453, 0.4979, 0.8242], ["O", 0.5676, 0.114, 0.673], ["O", 0.0653, 0.6464, 0.8536], ["O", 0.8891, 0.4803, 0.6997], ["O", 0.6292, 0.5556, 0.8737], ["O", 0.3468, 0.1512, 0.8151], ["O", 0.7041, 0.6031, 0.7472], ["O", 0.6168, 0.0623, 0.7646], ["Hf", 0.7857, 0.7917, 0.7227], ["O", 0.7515, 0.4669, 0.8132], ["O", 0.6821, 0.2541, 0.8462], ["Hf", 0.8526, 0.2969, 0.828], ["La", 0.9806, 0.2178, 0.7277], ["O", 0.9572, 0.4197, 0.5659], ["Hf", 0.1643, 0.6685, 0.907], ["O", 0.7711, 0.7466, 0.8726], ["Hf", 0.2956, 0.2008, 0.579], ["O", 0.9371, 0.8822, 0.5886], ["Hf", 0.8029, 0.5104, 0.5295], ["O", 0.8336, 0.0456, 0.9453], ["Hf", 0.3977, 0.0631, 0.6743], ["Hf", 0.0047, 0.0009, 0.927], ["O", 0.4296, 0.015, 0.607], ["Hf", 0.5921, 0.4003, 0.8428], ["O", 0.975, 0.1408, 0.5774], ["Hf", 0.0697, 0.5368, 0.6926], ["O", 0.4009, 0.395, 0.4729], ["O", 0.5235, 0.3821, 0.7829], ["O", 0.3255, 0.8389, 0.4698], ["O", 0.3992, 0.7932, 0.5569], ["O", 0.9325, 0.5513, 0.4942], ["Hf", 0.3187, 0.4163, 0.9046], ["O", 0.9123, 0.3837, 0.9698], ["O", 0.8001, 0.2001, 0.6963], ["O", 0.3542, 0.7408, 0.6378], ["O", 0.9399, 0.6956, 0.7283], ["O", 0.5117, 0.6183, 0.7953], ["O", 0.2362, 0.261, 0.8988], ["La", 0.6746, 0.0937, 0.9035], ["Hf", 0.0503, 0.9892, 0.5584], ["Hf", 0.5085, 0.3264, 0.5189], ["O", 0.16, 0.6618, 0.4689], ["O", 0.1703, 0.6794, 0.7072], ["O", 0.0382, 0.179, 0.9544], ["Hf", 0.7074, 0.0619, 0.7104], ["O", 0.337, 0.1498, 0.7301], ["O", 0.0754, 0.1243, 0.8753], ["O", 0.8487, 0.9518, 0.718], ["O", 0.748, 0.5992, 0.9559], ["La", 0.5906, 0.0434, 0.5554], ["Hf", 0.373, 0.2865, 0.7721], ["O", 0.781, 0.7242, 0.6596], ["O", 0.709, 0.6647, 0.5023], ["Hf", 0.2709, 0.0946, 0.877]]}, "structure_after_r2scan": {"lattice_angstrom": [[11.336, 0.0, 0.0], [0.0, 11.336, 0.0], [0.0, 0.0, 31.463]], "sites_fractional": [["Ga", 0.9551, 0.9668, 0.4529], ["Ga", 0.28, 0.2628, 0.4582], ["Ga", 0.0303, 0.5475, 0.4505], ["Ga", 0.2274, 0.7567, 0.4282], ["Ga", 0.4529, 0.918, 0.454], ["Ga", 0.7243, 0.2488, 0.462], ["Ga", 0.4595, 0.5242, 0.4514], ["Ga", 0.7645, 0.747, 0.4546], ["As", 0.1254, 0.3723, 0.4147], ["As", 0.3792, 0.11, 0.4139], ["As", 0.0988, 0.8942, 0.3986], ["As", 0.3641, 0.6259, 0.3946], ["As", 0.6216, 0.394, 0.4131], ["As", 0.8537, 0.1259, 0.4132], ["As", 0.6179, 0.8565, 0.4077], ["As", 0.8807, 0.6301, 0.4032], ["Ga", 0.9936, 0.2469, 0.3658], ["Ga", 0.2514, 0.0076, 0.3612], ["Ga", 0.9963, 0.7507, 0.3567], ["Ga", 0.2388, 0.4855, 0.3595], ["Ga", 0.5027, 0.2499, 0.3657], ["Ga", 0.7408, 0.9967, 0.3634], ["Ga", 0.5027, 0.7491, 0.3571], ["Ga", 0.7512, 0.4999, 0.362], ["As", 0.125, 0.125, 0.3153], ["As", 0.375, 0.375, 0.3153], ["As", 0.125, 0.625, 0.3153], ["As", 0.375, 0.875, 0.3153], ["As", 0.625, 0.125, 0.3153], ["As", 0.875, 0.375, 0.3153], ["As", 0.625, 0.625, 0.3153], ["As", 0.875, 0.875, 0.3153], ["Ga", 0.0, 0.0, 0.2702], ["Ga", 0.25, 0.25, 0.2702], ["Ga", 0.0, 0.5, 0.2702], ["Ga", 0.25, 0.75, 0.2702], ["Ga", 0.5, 0.0, 0.2702], ["Ga", 0.75, 0.25, 0.2702], ["Ga", 0.5, 0.5, 0.2702], ["Ga", 0.75, 0.75, 0.2702], ["As", 0.125, 0.375, 0.2252], ["As", 0.375, 0.125, 0.2252], ["As", 0.125, 0.875, 0.2252], ["As", 0.375, 0.625, 0.2252], ["As", 0.625, 0.375, 0.2252], ["As", 0.875, 0.125, 0.2252], ["As", 0.625, 0.875, 0.2252], ["As", 0.875, 0.625, 0.2252], ["Ga", 0.0, 0.25, 0.1802], ["Ga", 0.25, 0.0, 0.1802], ["Ga", 0.0, 0.75, 0.1802], ["Ga", 0.25, 0.5, 0.1802], ["Ga", 0.5, 0.25, 0.1802], ["Ga", 0.75, 0.0, 0.1802], ["Ga", 0.5, 0.75, 0.1802], ["Ga", 0.75, 0.5, 0.1802], ["As", 0.125, 0.125, 0.1351], ["As", 0.375, 0.375, 0.1351], ["As", 0.125, 0.625, 0.1351], ["As", 0.375, 0.875, 0.1351], ["As", 0.625, 0.125, 0.1351], ["As", 0.875, 0.375, 0.1351], ["As", 0.625, 0.625, 0.1351], ["As", 0.875, 0.875, 0.1351], ["Ga", 0.0044, 0.9997, 0.0905], ["Ga", 0.2522, 0.2486, 0.0879], ["Ga", 0.0053, 0.4957, 0.0903], ["Ga", 0.2526, 0.7507, 0.0924], ["Ga", 0.5039, 0.9982, 0.0863], ["Ga", 0.7463, 0.2517, 0.0902], ["Ga", 0.5054, 0.4967, 0.0889], ["Ga", 0.7517, 0.7461, 0.088], ["As", 0.1237, 0.3717, 0.0429], ["As", 0.371, 0.1217, 0.0386], ["As", 0.1419, 0.8823, 0.0466], ["As", 0.3703, 0.6237, 0.0482], ["As", 0.6416, 0.3845, 0.04], ["As", 0.8701, 0.1192, 0.0479], ["As", 0.6343, 0.8692, 0.0383], ["As", 0.8888, 0.6219, 0.0445], ["Ga", 0.9754, 0.2531, 0.0024], ["Ga", 0.2587, 0.9791, 0.9892], ["Ga", 0.0258, 0.7481, 0.0048], ["Ga", 0.232, 0.5223, 0.0014], ["Ga", 0.5277, 0.2336, 0.0046], ["Ga", 0.8045, 0.9633, 0.9987], ["Ga", 0.4718, 0.7594, 0.0027], ["Ga", 0.8053, 0.4834, 0.9922], ["Hf", 0.2911, 0.7747, 0.6978], ["Hf", 0.2563, 0.9975, 0.7744], ["Hf", 0.9233, 0.7605, 0.8569], ["O", 0.971, 0.5485, 0.6343], ["Hf", 0.0935, 0.4744, 0.5895], ["O", 0.1845, 0.9665, 0.8338], ["O", 0.6998, 0.1628, 0.588], ["O", 0.2342, 0.3705, 0.7927], ["O", 0.4314, 0.6212, 0.4995], ["O", 0.6098, 0.8704, 0.9227], ["O", 0.408, 0.4338, 0.6281], ["O", 0.0947, 0.0742, 0.7676], ["O", 0.3835, 0.3859, 0.7144], ["Hf", 0.0264, 0.2917, 0.9077], ["Hf", 0.8462, 0.2522, 0.5705], ["Hf", 0.5294, 0.8855, 0.7656], ["Hf", 0.8498, 0.515, 0.7629], ["O", 0.7631, 0.3714, 0.6161], ["O", 0.193, 0.0368, 0.5815], ["O", 0.8826, 0.1342, 0.8027], ["Hf", 0.0719, 0.7252, 0.7629], ["O", 0.8513, 0.6491, 0.8072], ["Hf", 0.79, 0.5228, 0.646], ["O", 0.2102, 0.6544, 0.7956], ["Hf", 0.6379, 0.6734, 0.9179], ["O", 0.0332, 0.7883, 0.9099], ["O", 0.3243, 0.1985, 0.6457], ["O", 0.6092, 0.8637, 0.7076], ["Hf", 0.2704, 0.3619, 0.664], ["O", 0.2516, 0.9215, 0.66], ["O", 0.1879, 0.5681, 0.551], ["O", 0.1639, 0.8226, 0.5553], ["O", 0.853, 0.8633, 0.4771], ["O", 0.5397, 0.8867, 0.5028], ["Hf", 0.672, 0.6437, 0.8216], ["Hf", 0.0062, 0.0194, 0.8225], ["La", 0.5855, 0.2827, 0.6365], ["O", 0.3022, 0.2193, 0.5159], ["O", 0.657, 0.8439, 0.5729], ["O", 0.9901, 0.8421, 0.8034], ["O", 0.3315, 0.4528, 0.9627], ["O", 0.5934, 0.1852, 0.4938], ["Hf", 0.438, 0.8491, 0.9124], ["O", 0.2733, 0.5381, 0.8622], ["O", 0.1113, 0.352, 0.6976], ["O", 0.486, 0.6878, 0.95], ["O", 0.436, 0.3397, 0.8735], ["O", 0.8003, 0.6013, 0.5815], ["Hf", 0.2908, 0.8753, 0.5977], ["O", 0.0423, 0.0129, 0.4979], ["O", 0.1361, 0.6455, 0.9741], ["O", 0.6713, 0.7942, 0.7837], ["O", 0.1781, 0.8566, 0.7436], ["Hf", 0.5174, 0.5134, 0.7373], ["Hf", 0.2582, 0.7023, 0.5193], ["O", 0.9417, 0.8767, 0.9807], ["O", 0.8054, 0.305, 0.5106], ["O", 0.0386, 0.5306, 0.7649], ["O", 0.6047, 0.4997, 0.6727], ["O", 0.2873, 0.7525, 0.8882], ["O", 0.1856, 0.3212, 0.5974], ["O", 0.5814, 0.177, 0.9565], ["O", 0.3903, 0.9186, 0.723], ["O", 0.379, 0.8759, 0.9747], ["Hf", 0.5512, 0.7221, 0.5341], ["O", 0.3793, 0.8502, 0.8], ["O", 0.4656, 0.2326, 0.5739], ["O", 0.4095, 0.0131, 0.8926], ["O", 0.4269, 0.6438, 0.7076], ["O", 0.6147, 0.4325, 0.5282], ["Hf", 0.4656, 0.592, 0.6397], ["Hf", 0.7922, 0.769, 0.5988], ["O", 0.5131, 0.74, 0.8623], ["O", 0.5574, 0.6339, 0.5909], ["O", 0.8932, 0.3457, 0.7703], ["Hf", 0.3603, 0.6896, 0.8312], ["O", 0.906, 0.9408, 0.8715], ["O", 0.1857, 0.5102, 0.6458], ["O", 0.8643, 0.2477, 0.8908], ["O", 0.1844, 0.9953, 0.9362], ["O", 0.12, 0.457, 0.9138], ["O", 0.0109, 0.364, 0.844], ["Hf", 0.1271, 0.486, 0.8204], ["O", 0.5499, 0.0954, 0.6725], ["O", 0.0419, 0.622, 0.856], ["O", 0.8706, 0.4677, 0.6991], ["O", 0.6114, 0.5385, 0.8745], ["O", 0.326, 0.1375, 0.8147], ["O", 0.6848, 0.5899, 0.7463], ["O", 0.5929, 0.044, 0.7658], ["Hf", 0.7627, 0.7739, 0.7224], ["O", 0.7337, 0.4552, 0.8125], ["O", 0.6676, 0.2444, 0.8475], ["Hf", 0.8392, 0.2881, 0.83], ["La", 0.963, 0.2034, 0.7289], ["O", 0.9442, 0.4052, 0.5656], ["Hf", 0.1469, 0.6509, 0.9078], ["O", 0.7554, 0.7284, 0.8723], ["Hf", 0.2866, 0.1857, 0.5785], ["O", 0.9253, 0.8665, 0.5869], ["Hf", 0.7915, 0.4986, 0.5277], ["O", 0.8212, 0.034, 0.9462], ["Hf", 0.3791, 0.0487, 0.6742], ["Hf", 0.9919, 0.9878, 0.9276], ["O", 0.4107, 0.0078, 0.6046], ["Hf", 0.5732, 0.3864, 0.8414], ["O", 0.9583, 0.1256, 0.5757], ["Hf", 0.0521, 0.5226, 0.6913], ["O", 0.393, 0.3839, 0.4715], ["O", 0.5104, 0.3617, 0.7805], ["O", 0.3175, 0.8316, 0.4699], ["O", 0.3885, 0.7819, 0.5564], ["O", 0.9236, 0.5352, 0.493], ["Hf", 0.2987, 0.4011, 0.9057], ["O", 0.9095, 0.3742, 0.9698], ["O", 0.7754, 0.1868, 0.6999], ["O", 0.3405, 0.7276, 0.6369], ["O", 0.9204, 0.6842, 0.727], ["O", 0.4917, 0.5943, 0.7959], ["O", 0.2168, 0.2466, 0.9006], ["La", 0.663, 0.0836, 0.9042], ["Hf", 0.0381, 0.9759, 0.5568], ["Hf", 0.4974, 0.313, 0.5179], ["O", 0.1516, 0.6542, 0.4676], ["O", 0.1527, 0.6656, 0.7057], ["O", 0.0263, 0.1659, 0.956], ["Hf", 0.6857, 0.0454, 0.7121], ["O", 0.3179, 0.1348, 0.7297], ["O", 0.0577, 0.1098, 0.8762], ["O", 0.8257, 0.9352, 0.7182], ["O", 0.7392, 0.5874, 0.9559], ["La", 0.5784, 0.0302, 0.5552], ["Hf", 0.3563, 0.2703, 0.7719], ["O", 0.7637, 0.7102, 0.6587], ["O", 0.6993, 0.6562, 0.5006], ["Hf", 0.2529, 0.0819, 0.8772]]}, "definitions": "The barrier for holes is the channel's valence edge less the insulator's, and that for electrons is the insulator's conduction edge less the channel's. By our own rule, the glass's valence edge passes over one filled level for every 20 anions, which in oxides usually puts it 0.2 to 0.7 eV under the highest, and with nitrogen can put it further. Its conduction edge passes over up to as many empty levels that are spread over fewer than ten atoms.", "run_times": ["r²SCAN and HSE06 on the channel's crystal in our DFT code (8 atoms): 46 s on 16 vCPUs (Intel Xeon).", "melt, quench and vibrations of the glass with PET-MAD, 6 runs (106 atoms): 1,339 to 1,938 s each on 4 vCPUs (AMD EPYC).", "r²SCAN relaxation of the glass in our DFT code, 6 runs (106 atoms): 173 to 441 s each on 16 vCPUs (AMD EPYC, Intel Xeon).", "levels of the glass in our DFT code, once with HSE06 and twice with dielectric-dependent PBE0, 6 runs (106 atoms): 516 to 2,639 s each on 16 vCPUs (AMD EPYC, Intel Xeon).", "melt and quench of the insulator on the channel with PET-MAD, 10 runs (224 atoms): 978 to 1,154 s each on 16 vCPUs (AMD EPYC, Intel Xeon).", "r²SCAN relaxation of the stack in our DFT code, 10 runs (224 atoms): 276 to 639 s each on 16 vCPUs (AMD EPYC, Intel Xeon)."]}